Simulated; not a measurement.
{"formula": "NaAu2Sb2", "space_group": "C2/m", "property": "optical response and colour of a metal", "method": {"name": "r²SCAN+rVV10", "program": "dft", "known_error": "In our tests on 21 metals, its reflectance near 633 nm missed the measured one by 4 percentage points in the median, but by 19 to 28 in copper, TiN and AuAl₂, and in an earlier test by 38 in VN."}, "notes": ["The spectrum is that of independent particles, without local fields or spin–orbit coupling. The free electrons' damping isn't calculated, but taken as 0.1 eV. The transitions between bands are smeared by 0.1 eV, and their lifetimes, which would smooth peaks and dips, are left out.", "A reflectance is a flat surface's at normal incidence, and the colour is that of its mirror reflection in daylight. They and ε are means over polarisations. The film is free-standing and has that mean ε, and the sunlight is AM1.5G. The sphere is far smaller than the wavelength, and a value for a range is a mean over photon energy.", "r²SCAN+rVV10 puts the filled d bands of Au too high, so any transitions from them begin too low, in a true metal by some tenths of an eV.", "The lowest plasmon is taken as the first energy at which ε₁ rises through zero with an ε₂ under 2, or under 5 if that zero is sharp. The strongest peak of energy loss can lie far higher. Over 8 eV ε₁ often grazes zero, so the plasmon can be many eV wide, and another zero could have counted. Its energy hasn't been tested against measurement."], "structure": {"cell": {"a": 11.957, "b": 4.551, "c": 5.009, "beta": 116.5}, "sites": [["Na", "2a", 0, 0, 0], ["Au", "4i", 0.22, 0, 0.8234], ["Sb", "4i", 0.3766, 0, 0.4826]], "relaxed_in": "r²SCAN+rVV10", "starting_structure": "a calculated one, made by putting other elements into a structure from the Materials Project or the Crystallography Open Database and relaxing it with the learned potential PET-OMat"}, "values": {"unscreened_plasma_energy_of_free_electrons_eV": 3.92, "least_unscreened_plasma_energy_over_polarisations_eV": 2.59, "polarisation_of_plasmon_and_onset": "in the direction in which the crystal conducts best", "lowest_plasmon_eV": 12.54, "interband_onset_eV": null, "reflectance_percent": {"450 nm": 47, "550 nm": 43, "633 nm": 45, "650 nm": 45}, "permittivity_at_633_nm": {"ε1": 6.1, "ε2": 17}, "interband_ε2": {"0.5 eV": 26, "0.75 eV": 23, "1 eV": 14, "1.25 eV": 11, "1.5 eV": 13, "2 eV": 17, "3 eV": 16, "5 eV": 5.7}, "colour_CIELAB": {"L*": 72, "a*": 3, "b*": -3, "C*": 4}, "sunlight_absorbed_by_an_opaque_piece_percent": 51, "daylight_through_a_10_nm_film_percent": 29, "width_of_hyperbolic_range_eV": 0.0, "absorption_of_a_small_sphere_in_water_um2_per_um3": {"400 to 700 nm": 12, "700 to 1350 nm": 7.5}, "mean_interband_ε2_from_800_to_2500_nm": 17}, "ground_state": {"method": "r²SCAN+rVV10", "program": "dft", "energy_above_hull_meV_per_atom": 30, "magnetic_order": "none"}, "notes_on_the_results": {"notes": ["The free electrons' plasma energy is 3.92 eV (5.1 along b, 3.6 at 40° from a and 2.6 at 14° from c). The plasmon is given for light polarised in the direction in which the crystal conducts best. That polarisation's ε₁ first rises through zero at 1.39 eV, but with an ε₂ of 8.0 that is too damped to count as a plasmon. The lowest zero that is sharp, or has little loss, is the plasmon at 12.54 eV.", "Up to 8 eV, the mean ε₂ of the transitions between bands has local peaks of 31 at 0.6 eV and 17 at 2.0 eV. For light polarised in the direction in which the crystal conducts best, the ε₂ of the transitions between bands is already over 1 at 0.3 eV, the lowest energy that is looked at, so no onset is given. A clear window, in which it stays under 1 just above the plasmon, is looked for only where the plasmon lies under 5 eV.", "At 633 nm, by axis, ε is 3.5 + 25i nearly perpendicular to the bc plane, 4.6 + 9.9i along b and 10 + 17i at 8° from c. Depending on the polarisation, the reflectance runs from 36 to 56%, a contrast of 20 points.", "Between 0.5 and 5 eV, a small sphere of it in water absorbs with its most prominent peak at 1.27 eV, where its cross-section for each volume is 9.3 μm² per μm³ and ε is −3.0 + 7.8i for the polarisation that absorbs most. By 5 eV that cross-section has risen further, to 93. The sphere's plasmon needs ε₁ near −3.5 and a small ε₂.", "From 2.08 eV to 4.03 eV, ε₁ is negative for one polarisation and positive for another, and that is the widest of several such stretches. But to count as hyperbolic it has to be larger in size than ε₂ in both, and no such range is 0.05 eV wide. Within that stretch it comes nearest at 3.02 eV, where ε is −9.0 + 15i at 8° from a and 8.5 + 15i along b."]}, "run_times": {"this_property": ["r²SCAN+rVV10 single point with independent-particle optics (5 atoms, 480 k-points, 74 bands, k·p interpolation between the k-points): 67 s on 4 vCPUs (Intel Xeon)."]}}